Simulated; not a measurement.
{"formula": "RbBeScS3", "space_group": "Cmcm", "property": "refractive index and optical absorption", "method": {"name": "r²SCAN by independent particles, moved to HSE06's gap, without excitons, local fields, phonons or spin–orbit coupling", "program": "dft", "known_error": "In our tests on 54 crystals with direct gaps over 1.2 eV, it missed the refractive index measured below the gap by 3% on average, while Abbe numbers were about a quarter too high, and absorption near the edge was often only half the measured."}, "notes": ["The onsets share the error of HSE06's gap. In our tests on 150 semiconductors to which it gave 1 to 4 eV, HSE06 missed the measured gap by 0.3 eV on average, and was up to about 1 eV too narrow in ionic ones.", "Coordinates of k are in the reciprocal axes of the conventional cell.", "The remaining notes are on the crystal's structure and ground state.", "The gap in r²SCAN is typically 20 to 30% too narrow, by our tests."], "values": {"refractive_index_at_long_wavelengths": 2.18, "electronic_permittivity": 4.75, "refractive_index_at_589_nm": 2.29, "refractive_index_at_589_nm_by_polarisation": {"along a": 2.36, "along b": 2.17, "along c": 2.32}, "birefringence_at_long_wavelengths": 0.142, "birefringence_at_589_nm": 0.192, "abbe_number": 14, "onset_of_direct_absorption_at_1_per_μm_eV": 3.19, "onset_above_band_gap_eV": 0.07, "onset_of_direct_absorption_at_10_per_μm_eV": 3.71, "direct_absorption_at_589_nm_per_μm": 0, "efficiency_of_an_ideal_solar_cell_0.5_μm_thick_by_direct_absorption_percent": 2.8}, "structure": {"cell": {"a": 3.707, "b": 14.675, "c": 9.888}, "sites": [["Rb", "4c", 0, 0.2611, 0.25], ["Be", "4c", 0, 0.5382, 0.25], ["Sc", "4a", 0, 0, 0], ["S", "4c", 0, 0.9511, 0.25], ["S", "8f", 0, 0.388, 0.5698]], "relaxed_in": "r²SCAN", "starting_structure": "a calculated one from the Open Quantum Materials Database"}, "ground_state": {"method": "r²SCAN", "program": "dft", "energy_above_hull_meV_per_atom": 0, "magnetic_order": "none"}, "notes_on_the_results": {"notes": ["Every transition is moved up by 0.69 eV, which makes the least direct gap 3.18 eV, as in HSE06. The band gap in HSE06 is 3.12 eV, and without phonons nothing is absorbed between the two.", "The transition across r²SCAN's least direct gap, at the zone-boundary point k = (0, 1, 0), is allowed: its Kane energy 2|p|²/m is 1.04 eV, as a mean over polarisations (3.1 along a, 0.00 along b and 0.00 along c).", "Some polarisation reaches 1 per μm at 3.18 eV, and at 3.70 eV all of them do, a spread of 0.51 eV. By axis, it is first reached at 3.18 eV along a, 3.70 eV along b and 3.43 eV along c.", "Up to 10 eV, the mean ε₂, smoothed by 0.1 eV, has peaks of 5.0 at 4.9 eV, 7.2 at 5.9 eV and 7.0 at 8.4 eV.", "Sunlight (AM1.5G) offers 1.3 mA/cm² above the band gap of 3.12 eV, of which a film 500 nm thick on a mirror, with no reflection at its front, absorbs 1.1 by direct transitions. With only the radiative loss of a perfect absorber with that gap, a film's efficiency would be 2.8%."]}, "run_times": {"this_property": ["HSE06 single point (12 atoms, 48 k-points): 11 s on 16 vCPUs (Intel Xeon).", "r²SCAN single point with independent-particle optics (12 atoms, 81 k-points, 101 bands, k·p interpolation between the k-points): 34 s on 4 vCPUs (AMD EPYC).", "r²SCAN single point with independent-particle optics (12 atoms, 81 k-points, 1 k-point for the optics, 31 empty bands): 11 s on 4 vCPUs (AMD EPYC).", "Together these used 5.9 vCPU-minutes."]}}